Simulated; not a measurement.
{"step": "H2* → 2 H*", "covered_by": "I*, 6 in the cell, or 6.0 a nm²", "face": "Rh(111)", "about": "Part of a network of reactions for the thermal atomic layer deposition of Rh on itself. The slab was cut from the crystal at rev-vdW-DF2's lattice (a = 3.811 Å), and is 6.6 Å thick, with its lowest 50% of atoms held. In rev-vdW-DF2's tests of this slab with Cl, CO and an adatom, a finer k-mesh than the energies' moved an energy of adsorption by up to 0.01 eV (0.6%), a wider cell (where the site was the same) by 0.04 eV (2.1%), and more held layers by 0.06 eV (3.0%), where the percentages are of those energies' mean size. The clean slab has no moment in rev-vdW-DF2, but r²SCAN+rVV10 has a magnetic state that is 3 meV an atom lower, which isn't used.", "method": "Plane-wave PAW DFT in our DFT code. rev-vdW-DF2 made the structures and vibrations, from starts that learned potentials proposed, and r²SCAN+rVV10, optB88-vdW and RPBE are single points on those structures. optB88-vdW is close kin to rev-vdW-DF2, so their agreement shows little. RPBE has no dispersion, so it binds large fragments too weakly, to the slab and to each other. A star marks what is adsorbed. Energies are electronic, with no zero-point energy unless they say so. PET-MAD ran with D3 dispersion. The slab is Rh64, with its lowest 32 atoms held, in a cell of 1.01 nm² by 22.5 Å, with a dipole correction. Its k-mesh is 2×2 shifted for structures and 3×3 shifted for energies, which are extrapolated from a Gaussian smearing of 0.2 eV. Each energy had a search for lower electronic states. rev-vdW-DF2's also tested for a magnet, and the other methods have spin only where it found one. In a bond or a structure the slab's atoms are marked (s) and the layer's (l), and z is from the slab's highest atom under the layer alone. Atoms count as bonded within 1.22 times the sum of their covalent radii plus 0.1 Å, and hollows of different stacking aren't told apart. Wavenumbers are with the slab held still, so by the reduced mass the stretch of a bond to one of its atoms is too low, by up to about half where that atom is much the lighter. The layer is held still too, so the stretch of a heavy atom's bond to one of its light atoms can be several times too low. The layer's copies are spectators, and whatever the equation names is added to them. Every structure has that same count, which stay whole on the slab but are arranged anew, and its energy is taken against the layer alone, as its own search arranged it, which needn't be the lowest way. What is added can squeeze the spectators into the rest of a small cell, which can cost more than on a wide face at this coverage. Only a metal atom that is added, bare or in a complex, may bond to spectators, and not if one of its ligands is their like. Any other bond to one counts as another species, and so as another step. Whether such a layer would form, or last at a process's temperature, isn't tested here. Each reactant and product is at its lowest found, in a cell of its own with the whole layer. But H2* was sought by landing the free molecule, so a lower form may lie behind a barrier. A path may pass through such a form, and the values still count from the given one.", "the_layer_alone_in_rev-vdW-DF2": {"copies_by_their_bonds": {"I to 3 Rh": 4, "I to 1 Rh": 1, "I to 2 Rh": 1}}, "search": "The learned potential PET-MAD began 18 scans and 40 guesses with the bonds half made, tried tops in 64 further arrangements of the spectators, and refined the lowest. DFT tried 3 of its lowest paths, and a lower one may exist. Moves between sites, of the spectators too, are taken to be faster than the step.", "known_errors": ["Against 15 barriers of small molecules on Ru, Rh, Ir and NiAl, derived from measurements (three are those of functionals that match molecular beams, one of them RPBE), the mean absolute error was 0.41 eV (46% of the mean size) in rev-vdW-DF2, 0.50 (55%) in r²SCAN+rVV10, 0.35 (39%) in optB88-vdW and 0.16 (18%) in RPBE. On average rev-vdW-DF2 put the 7 from the gas 0.56 eV (77%) too low, the 5 splittings on the surface 0.29 eV (31%) too low and the 3 recombinations 0.28 eV (22%) too high. In rev-vdW-DF2, 29 differences between them of over 0.2 eV (0.87 on average) were 58% off, and 86% had the right sign. So rev-vdW-DF2 missed our pass mark (0.2 eV and 25%, with differences under 50% off and 85% right in sign). RPBE met it. Trends between faces are barely tested. No measured case had a halogen, a precursor or a large ligand, or was on Mo or a silicide.", "That check is of clean faces. Among spectators only two values were checked, water's binding among O on Ru and CO's barrier to burning among O on Rh (with 0.44 of a layer, against the measured 0.5), and the mean absolute error was 0.18 eV (20% of the mean size) in rev-vdW-DF2, 0.33 (37%) in r²SCAN+rVV10, 0.18 (21%) in optB88-vdW and 0.27 (30%) in RPBE. These are too few for a pass.", "A lower arrangement may exist. A fragment that is no step's reactant has seldom had such a start.", "Of 161 random states and tops on covered faces, a search twice as long from another seed found one lower by over 0.1 eV for 29 (18%), by 1.12 eV at most, and only a higher one for 25. It found one for 1 of the 2 that had none.", "In 14 random cases with no spin in the narrower cells, VASP's r²SCAN+rVV10 gave the saddles' heights over their two ends within 0.008 eV of this program's on average (1.0% of their mean size), and 0.04 eV at worst."], "outcome": "The top is a saddle that was converged on DFT's forces, with a negative curvature along its mode. DFT relaxations from its two sides gave the structures before and after it. Those could stop at 0.05 eV/Å, so either may be a shelf and no true minimum.", "top_above_the_reactants_eV": {"covered": {"rev-vdW-DF2": 0.03, "r²SCAN+rVV10": 0.03, "optB88-vdW": 0.05, "RPBE": 0.02, "range": "0.03 eV, of values near zero (0.02 eV without RPBE)"}, "clean": {"rev-vdW-DF2": 0.02, "r²SCAN+rVV10": 0.01, "optB88-vdW": 0.04, "RPBE": 0.03}}, "top_above_the_free_molecule_eV": {"covered": {"rev-vdW-DF2": -0.25, "r²SCAN+rVV10": -0.43, "optB88-vdW": -0.16, "RPBE": 0.08, "range": "0.51 eV, 222% of their mean size (0.27 eV without RPBE)", "signs": "differ, but only by RPBE's"}, "clean": {"rev-vdW-DF2": -0.45, "r²SCAN+rVV10": -0.64, "optB88-vdW": -0.35, "RPBE": -0.19}}, "top_above_the_products_eV": {"covered": {"rev-vdW-DF2": 0.37, "r²SCAN+rVV10": 0.4, "optB88-vdW": 0.34, "RPBE": 0.35, "range": "0.06 eV, 16% of their mean size (0.06 eV without RPBE)"}, "clean": {"rev-vdW-DF2": 0.59, "r²SCAN+rVV10": 0.63, "optB88-vdW": 0.57, "RPBE": 0.55}}, "reaction_energy_eV": {"covered": {"rev-vdW-DF2": -0.34, "r²SCAN+rVV10": -0.37, "optB88-vdW": -0.29, "RPBE": -0.33, "range": "0.08 eV, 24% of their mean size (0.08 eV without RPBE)", "signs": "agree"}, "clean": {"rev-vdW-DF2": -0.57, "r²SCAN+rVV10": -0.62, "optB88-vdW": -0.53, "RPBE": -0.53}}, "rise_of_the_top_from_the_clean_face_eV": {"rev-vdW-DF2": 0.2, "r²SCAN+rVV10": 0.21, "optB88-vdW": 0.19, "RPBE": 0.27, "range": "0.08 eV, 37% of their mean size (0.02 eV without RPBE)", "signs": "agree"}, "entrance": "PET-MAD pressed the molecule through the layer onto the slab and lifted it off in several ways, and DFT relaxed only the highest point of the lowest one or two, with the height of its centre held and springs that keep its bonds from stretching far, which can raise it. A point whose layer then moved by over 0.8 Å is passed over, so the easiest way in may be lower. It lay 4.2 Å from the slab, and at -0.07 eV against the free molecule in rev-vdW-DF2. So no clear barrier over the gas was seen, but the potential may hide one further in. The layer moved by up to 0.3 Å in that relaxation, so a point further in may lie higher.", "rates": {"about": "By transition-state theory, at kT/h over the highest in free energy of the top and the two sides, with no tunnelling, diffusion or count of equivalent paths. Where two fragments meet, a constant is per site, and is to be multiplied by both coverages. The adsorbate's atoms vibrate harmonically on a rigid slab, with imaginary modes and those under 50 cm⁻¹ raised to that, which understates the entropy of what is loosely bound. They leave out the layer's own vibrations and the entropy of its arrangements.", "°C": [200, 300, 400], "forward": {"rev-vdW-DF2_zero_point_change_to_the_top_eV": -0.06, "rev-vdW-DF2_prefactor_over_the_top_at_300_°C_per_s": "3.0e+12", "log10_rate_constant_per_s": {"rev-vdW-DF2": [12.8, 12.8, 12.8], "r²SCAN+rVV10": [12.8, 12.8, 12.8], "optB88-vdW": [12.6, 12.6, 12.6], "RPBE": [12.9, 12.9, 12.8], "range": [0.3, 0.3, 0.2], "range_without_RPBE": [0.2, 0.2, 0.2]}}, "backward": {"rev-vdW-DF2_zero_point_change_to_the_top_eV": -0.05, "rev-vdW-DF2_prefactor_over_the_top_at_300_°C_per_s": "4.6e+13", "log10_rate_constant_per_s": {"rev-vdW-DF2": [10.1, 10.8, 11.4], "r²SCAN+rVV10": [9.8, 10.6, 11.1], "optB88-vdW": [10.4, 11.1, 11.6], "RPBE": [10.3, 11.0, 11.5], "range": [0.6, 0.5, 0.5], "range_without_RPBE": [0.6, 0.5, 0.5]}}, "from_the_gas": {"about": "Of an ideal gas that is trapped at every collision, and then either leaves or takes this step, on 15 sites a nm². It assumes a free way to where the path begins, which may be a ready hole in the layer, so the real chance may be orders of magnitude lower.", "collisions_per_site_and_s_at_10_Pa": [57000.0, 52000.0, 48000.0], "log10_chance_per_collision_if_the_way_in_is_free": {"rev-vdW-DF2": [0.0, 0.0, -0.1], "r²SCAN+rVV10": [0.0, 0.0, 0.0], "optB88-vdW": [-0.2, -0.2, -0.3], "RPBE": [-2.1, -1.9, -1.8], "range": [2.1, 1.9, 1.8], "range_without_RPBE": [0.2, 0.2, 0.3]}}}, "in_rev-vdW-DF2": {"apart": {"H2*": "H to 1 Rh (×2)", "H*": "H to 3 Rh"}, "along_the_path": {"before": {"eV_against_the_top_on_the_structures_mesh": -0.03, "parting_H1–H2_Å": 0.92, "bonded": "H to 1 Rh (×2)"}, "top": {"eV_against_the_top_on_the_structures_mesh": 0.0, "parting_H1–H2_Å": 1.15, "bonded": "H to 1 Rh (×2)"}, "after": {"eV_against_the_top_on_the_structures_mesh": -0.36, "parting_H1–H2_Å": 2.55, "bonded": "H to 3 Rh (×2)"}}, "at_the_top": {"bonds_to_the_slab_Å": {"H1–Rh(s)": [1.62], "H2–Rh(s)": [1.61]}, "bader_charge_e": -0.0, "bader_charges_e": {"H1": 0.01, "H2": -0.01}, "work_function_eV": {"the_layer_alone": 4.68, "with_it": 4.66}, "wavenumbers_cm-1": "682i 243 252 369 1904 1957", "to_the_nearest_spectators_Å": ["H1–I(l) 3.36", "H2–I(l) 3.42", "H2–I(l) 3.46"], "structure_Å": "H1 0.00 0.00 1.38; H2 -0.67 -0.90 1.59; Rh(s) -0.41 -0.76 0.01; I(l) 0.78 3.19 2.08; I(l) -1.09 -4.24 2.21; I(l) 2.41 -2.41 2.11"}}, "doubts": ["Some of these results are doubtful; see the notes after them."], "notes_on_the_results": {"doubts": ["On PET-MAD 30 of 40 starts of H2* on the clean face broke up, so it may split as it lands. Its state is only the lowest that stayed whole."]}, "run_times": ["a search for a fragment's layers with the learned potential PET-MAD (74 atoms): 710 s on 16 vCPUs (AMD EPYC).", "anneals by molecular dynamics, and relaxations with a learned potential, and not DFT (70 atoms): 115 s on one shared H100.", "relaxations with a learned potential, and not DFT (70 atoms): 1 s on one shared H100.", "rev-vdW-DF2 relaxation of a slab in our DFT code, 4 runs (70 atoms): 47 to 115 s each on 16 vCPUs (AMD EPYC).", "rev-vdW-DF2 single point on a slab in our DFT code, with a search for lower electronic states, 3 runs (70 to 72 atoms): 24 to 397 s each on 16 vCPUs (AMD EPYC).", "a search for a fragment's poses with the learned potential PET-MAD (66 atoms): 152 s on 16 vCPUs (AMD EPYC).", "a search for a step's saddles with the learned potential PET-MAD, 2 runs (66 to 72 atoms): 531 to 965 s each on 16 vCPUs (AMD EPYC).", "a search for a fragment's poses among spectators with the learned potential PET-MAD (72 atoms): 360 s on 16 vCPUs (AMD EPYC).", "rev-vdW-DF2 search for a saddle and its ends in our DFT code, with the learned potential PET-MAD choosing the steps (72 atoms): 1,248 s on 16 vCPUs (AMD EPYC).", "r²SCAN+rVV10 single point on a slab in our DFT code, with a search for lower electronic states, 2 runs (70 to 72 atoms): 101 to 161 s each on 16 vCPUs (AMD EPYC).", "optB88-vdW single point on a slab in our DFT code, with a search for lower electronic states, 2 runs (70 to 72 atoms): 30 to 53 s each on 16 vCPUs (AMD EPYC).", "RPBE single point on a slab in our DFT code, with a search for lower electronic states, 2 runs (70 to 72 atoms): 32 to 49 s each on 16 vCPUs (AMD EPYC).", "rev-vdW-DF2 force constants of an adsorbate by finite differences in our DFT code (72 atoms): 244 s on 16 vCPUs (AMD EPYC)."]}